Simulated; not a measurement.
{"formula": "Ba3SrTe4", "space_group": "Cmmm", "property": "large polarons", "method": {"name": "r²SCAN+rVV10, by Fröhlich's model and Feynman's solution of it, from the band masses, the Born charges and the vibrations at Γ, with the response to a field in r²SCAN", "program": "dft", "known_error": "In our tests on six simple semiconductors and halides, the electrons' coupling lay within 20% of the value that follows from measurements in five (listed by Devreese, arXiv:cond-mat/0004497) and was half of it in CuCl (whose measured phonon we took from memory), and holes, edges of d or f bands and compounds of Pb, Bi or Po weren't tested."}, "notes": ["Spin–orbit coupling is left out. Where an edge is made of the levels of Te, other than s levels, it can change that carrier's mass severalfold, and the other values change with the mass.", "Masses are in electron masses, at the polar phonons' energy from each band edge, and α is the Fröhlich coupling. The model leaves out short-range forces, which can trap a carrier whatever its α.", "Here k is in the reciprocal vectors of the cell that is given.", "The remaining notes are on the crystal's structure and ground state.", "The gap in r²SCAN+rVV10 is typically 20 to 30% too narrow, by our tests.", "With spin–orbit coupling a gap in r²SCAN+rVV10 is usually too narrow, so it needn't be nearer the real one than the gap without."], "values": {"electron_frohlich_coupling": null, "electron_polaron_binding_meV": null, "electron_polaron_mass_m_e": null, "hole_frohlich_coupling": 1.99, "hole_polaron_binding_meV": 37, "hole_polaron_mass_m_e": 0.91, "mean_longitudinal_polar_phonon_meV": 18}, "structure": {"cell": {"a": 9.805, "b": 13.864, "c": 4.901}, "sites": [["Ba", "2a", 0, 0, 0], ["Ba", "4f", 0.25, 0.25, 0.5], ["Sr", "2b", 0.5, 0, 0], ["Te", "4h", 0.2585, 0, 0.5], ["Te", "4i", 0, 0.2543, 0]], "relaxed_in": "r²SCAN+rVV10", "starting_structure": "a calculated one from the Alexandria database"}, "ground_state": {"method": "r²SCAN+rVV10", "program": "dft", "energy_above_hull_meV_per_atom": 9, "magnetic_order": "none"}, "notes_on_the_results": {"notes": ["ε∞ is 5.39 and ε₀ is 11.1, and 1/ε∞ − 1/ε₀, as a mean over directions, is 0.0951. The longitudinal polar modes that screen most lie at about 18 meV.", "Electrons, at the zone-boundary point k = (0, 1, 0.5): the conductivity mass is 0.38, and α uses ⟨√m⟩² = 0.40, over 2 bands. Summed over the polar modes, α is 1.65, and with a mean phonon of 18 meV the length √(ħ/2mω) is 23.1 Å. The polaron is bound by 30.4 meV, and its mass is 0.52. The bands' mixing, which is left out, would make the polaron heavier. None of these numbers for the electrons counts as a value, since in r²SCAN+rVV10 another valley at Γ, or a flat stretch of the band, lies within 0.05 eV of their edge, and the model leaves that out.", "Holes, at Γ: the conductivity mass is 0.62, and α uses ⟨√m⟩² = 0.58, over 3 bands. Summed over the polar modes, α is 1.99, and with a mean phonon of 18 meV the length √(ħ/2mω) is 19.2 Å. The polaron is bound by 36.7 meV, and its mass is 0.91. The bands' mixing, which is left out, would make the polaron heavier. By direction and band, the masses run from about 0.20 to 1.2 or more, so one mass stands for them only roughly."]}, "run_times": {"this_property": ["r²SCAN+rVV10 finite-difference Γ-point phonons with their ground state (8 atoms, 54 k-points): 41 s on 16 vCPUs (AMD EPYC).", "r²SCAN DFPT permittivity and Born charges with their ground state (8 atoms, 54 k-points, further k-points of its own for the field's response): 26 s on 16 vCPUs (AMD EPYC).", "r²SCAN+rVV10 single point with band energies, 2 runs (8 atoms, 32 k-points, bands at 56 k-points): 9 to 11 s each on 16 vCPUs (AMD EPYC).", "r²SCAN+rVV10 single point with band energies, 2 runs (8 atoms, 32 k-points, bands at 4 k-points): 4 s each on 4 vCPUs (AMD EPYC).", "Together these used 24 vCPU-minutes."]}}